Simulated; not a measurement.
{"formula": "Ag2ZnBr4", "space_group": "I-42m", "property": "refractive index and optical absorption", "method": {"name": "r²SCAN+rVV10 by independent particles, moved to HSE06's gap, without excitons, local fields, phonons or spin–orbit coupling", "program": "dft", "known_error": "In our tests on 54 crystals with direct gaps over 1.2 eV, it missed the refractive index measured below the gap by 3% on average, while Abbe numbers were about a quarter too high, and absorption near the edge was often only half the measured."}, "notes": ["The onsets share the error of HSE06's gap. In our tests on 80 compounds of Cu or Ag, HSE06 missed the measured gap by 0.35 eV on average, and was usually too narrow.", "The remaining notes are on the crystal's structure and ground state.", "r²SCAN+rVV10 puts Cu's and Ag's filled d levels too high, so such a compound's gap is typically 1 to 2 eV too narrow, and can close."], "caution": "Some of these results are doubtful; see the notes after them.", "structure": {"cell": {"a": 5.915, "c": 11.648}, "sites": [["Ag", "4d", 0, 0.5, 0.25], ["Zn", "2a", 0, 0, 0], ["Br", "8i", 0.2481, 0.2481, 0.1064]], "relaxed_in": "r²SCAN+rVV10", "starting_structure": "a calculated one, made by putting other elements into a structure from the Materials Project or the Crystallography Open Database and relaxing it with the learned potential PET-OMat"}, "values": {"refractive_index_at_long_wavelengths": 1.92, "electronic_permittivity": 3.7, "refractive_index_at_589_nm": 1.98, "refractive_index_at_589_nm_by_polarisation": {"across c": 1.97, "along c": 1.99}, "birefringence_at_long_wavelengths": 0.015, "birefringence_at_589_nm": 0.016, "abbe_number": 22, "onset_of_direct_absorption_at_1_per_μm_eV": 3.27, "onset_above_band_gap_eV": 0.03, "onset_of_direct_absorption_at_10_per_μm_eV": 4.82, "direct_absorption_at_589_nm_per_μm": 0, "efficiency_of_an_ideal_solar_cell_0.5_μm_thick_by_direct_absorption_percent": 2.3}, "ground_state": {"method": "r²SCAN+rVV10", "program": "dft", "energy_above_hull_meV_per_atom": 43, "magnetic_order": "none"}, "notes_on_the_results": {"notes": ["Every transition is moved up by 0.92 eV, which makes the least direct gap 3.24 eV, as in HSE06. That is also its band gap.", "The transition across r²SCAN+rVV10's least direct gap, at Γ, is allowed: its Kane energy 2|p|²/m is 2.75 eV, as a mean over polarisations (4.1 across c and 0.00 along c). That is summed over the 2 transitions within about 0.03 eV of the lowest.", "Some polarisation reaches 1 per μm at 3.25 eV, and at 3.58 eV all of them do, a spread of 0.33 eV. By axis, it is first reached at 3.25 eV across c and 3.58 eV along c.", "Up to 10 eV, the mean ε₂, smoothed by 0.1 eV, has a peak of 6.7 at 9.1 eV.", "Spin–orbit coupling, which is left out, narrows the band gap by 0.08 eV, and may move the onsets by as much.", "The remaining notes are on the crystal's structure and ground state.", "Another structure of this formula, one built by analogy with a form of Ag₂ZnI₄, in space group Pmn2_1, lies 9 meV per atom below the crystal."]}, "run_times": {"this_property": ["HSE06 single point with band energies (7 atoms, 75 k-points, bands at 4 k-points): 20 s on 16 vCPUs (AMD EPYC).", "r²SCAN+rVV10 single point with independent-particle optics (7 atoms, 75 k-points, 76 bands, k·p interpolation between the k-points): 26 s on 4 vCPUs (AMD EPYC).", "r²SCAN+rVV10 single point with independent-particle optics (7 atoms, 75 k-points, 1 k-point for the optics, 14 empty bands): 18 s on 4 vCPUs (AMD EPYC).", "Together these used 8.3 vCPU-minutes."]}}